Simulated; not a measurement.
{"formula": "SrS", "space_group": "Fm-3m", "property": "point defect", "of": {"defect": "S vacancy"}, "method": {"name": "HSE06 supercell at one k-point, with the atoms held where r²SCAN+rVV10 left them after a search in PBEsol, and corrected for its size", "program": "VASP 6.6.1, with our DFT code for the band gap and the permittivities, and pydefect 0.10.1 for the correction", "known_error": "Seven anion vacancies' levels were 0.5 eV from measured ones on average."}, "notes": ["Charges from +2 to 0 were calculated, in a supercell of 54 atoms whose images lie 12.8 Å apart. There, at one mean-value k-point, away from Γ, VASP relaxed six defect structures with PBEsol, and then, with r²SCAN+rVV10, the best at each charge that the defect held. A relaxation stops, often at its first step in the second functional, once it is predicted to gain under 4 meV more in the first or 8 meV in the second, and that gain is counted. One that runs out of steps may have up to 50 meV left. The size correction (after Kumagai and Oba) uses a static permittivity of 10.2.", "The remaining notes are on the crystal's structure and ground state.", "The gap in r²SCAN+rVV10 is typically 20 to 30% too narrow, by our tests."], "caution": "Some of these results are doubtful; see the notes after them.", "structure": {"cell": {"a": 6.016}, "sites": [["Sr", "4a", 0, 0, 0], ["S", "4b", 0.5, 0.5, 0.5]], "relaxed_in": "r²SCAN+rVV10", "starting_structure": "a measured one from the Crystallography Open Database"}, "values": {"host_band_gap_eV": 3.45, "stable_charges": [2, 1, 0], "further_charges_may_be_stable": true, "transition_levels": [{"charges": "+2/+1", "above_valence_band_eV": 1.6, "below_conduction_band_eV": 1.84}, {"charges": "+1/0", "above_valence_band_eV": 2.85, "below_conduction_band_eV": 0.59}]}, "ground_state": {"method": "r²SCAN+rVV10", "program": "our DFT code", "energy_above_hull_meV_per_atom": 0, "magnetic_order": "none"}, "notes_on_the_results": {"notes": ["VASP then ran HSE06 on three of the defect's structures and on the perfect cell, with the atoms held. Those are the states that were stable in r²SCAN or might become so, and the hybrid hasn't tested any other charge. The valence-band top is the perfect cell's highest level, moved by r²SCAN's step from its k-point to the true top, and the gap of 3.4 eV is HSE06's by our DFT code.", "As the Fermi level rises through the gap, the defect's charge goes from +2 to +1, then 0. (+2/+1) lies 1.60 eV above the valence-band top and 1.84 eV below the conduction-band bottom. (+1/0) lies 2.85 eV above the valence-band top and 0.59 eV below the conduction-band bottom. No negative state was found to be stable in the gap.", "Counting from the valence-band top, the study from r²SCAN+rVV10's energies, in the same gap, has (+2/+1) at 1.50 eV; (+1/0) at 2.88 eV.", "At a charge of +2, its 6 nearest Sr (at first 3.01 Å away) move about 0.2 Å outwards. At a charge of +1, with one unpaired electron and 67% of the atoms' spin on six Sr, its 6 nearest Sr (at first 3.01 Å away) move about 0.1 Å outwards. At a charge of 0, its 6 nearest Sr (at first 3.01 Å away) move by under 0.05 Å on average.", "No run was made at a negative charge, since the search stops where PBEsol shows no level of the defect's own for more electrons, so such a state isn't ruled out.", "HSE06 often makes so wide a gap too narrow, by a few tenths of an eV or, in the widest, by over 2 eV, so levels may lie further from one edge or both than is given, and one just inside the true gap may be missed."]}, "run_times": {"this_property": ["Our DFT code, r²SCAN single point, 2 runs (2 atoms): 4 s (9×9×9 k-mesh) and 6 s (6×6×6 k-mesh) on 4 vCPUs (AMD EPYC).", "Our DFT code, r²SCAN single point with band energies, 3 runs (2 atoms): from 4 s (6×6×6 k-mesh, bands at 46 k-points) to 4 s (7×7×7 k-mesh, bands at 4 k-points) on 4 vCPUs (AMD EPYC), summing to 12 s.", "Our DFT code, HSE06 single point (2 atoms, 6×6×6 k-mesh): 4 s on 16 vCPUs (AMD EPYC).", "Our DFT code, r²SCAN DFPT Γ-point phonons, permittivity and Born charges with their ground state (2 atoms, 6×6×6 k-mesh, further k-points of its own for the field's response): 7 s on 4 vCPUs (AMD EPYC).", "pydefect, finite-size charge corrections, 8 runs: 2 to 3 s each on 4 vCPUs (AMD EPYC), summing to 19 s.", "Its runs, timed or not, include those on the perfect crystal, and the semilocal search for the defect's structures."]}}